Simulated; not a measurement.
{"formula": "Mg3(BO3)2", "space_group": "Pnnm", "property": "relaxed structure and ground state", "method": {"name": "PBE", "program": "dft", "in_general": "The crystal is relaxed with density functional theory in a plane-wave PAW code, using PBE, a GGA functional, with spin. DFT starts from a learned potential's guess (PET-MAD or PET-OMat) where that lies near the starting structure, and from the starting structure too where the guess goes far. A few collinear magnetic orders are tried wherever a moment survives, and the relaxation keeps the starting symmetry unless such an order lowers it. All this is at 0 K, for perfectly ordered crystals, without zero-point energy, spin–orbit coupling, a Hubbard U or long-range dispersion forces."}, "values": {"volume_Å3_per_atom": 9.59, "density_g_per_cm3": 3.0, "formation_energy_eV_per_atom": -2.641, "band_gap_eV": 5.15, "least_direct_gap_eV": 5.46, "magnetic_order": "none"}, "structure": {"cell": {"a": 4.54, "b": 5.461, "c": 8.507}, "sites": [["Mg", "2a", 0, 0, 0], ["Mg", "4f", 0, 0.5, 0.187], ["B", "4g", 0.4544, 0.2552, 0], ["O", "4g", 0.2509, 0.6797, 0], ["O", "8h", 0.2011, 0.7046, 0.3614]], "relaxed_in": "PBE", "starting_structure": "a measured one from the Crystallography Open Database", "before_relaxation": {"space_group": "Pnnm", "cell": {"a": 4.497, "b": 5.398, "c": 8.416}, "sites": [["Mg", "2a", 0, 0, 0], ["Mg", "4f", 0, 0.5, 0.1872], ["B", "4g", 0.4547, 0.2546, 0], ["O", "4g", 0.2502, 0.6778, 0], ["O", "8h", 0.2029, 0.7045, 0.3613]]}}, "measured": ["Measured at an unlisted temperature: a = 4.497 Å, b = 5.398 Å and c = 8.416 Å (Zeitschrift für Kristallographie 166, 129, 1984; COD 9011448). The relaxed volume is 3.2% larger. In the measured cell, the relaxed fractional coordinates put every atom within 0.02 Å of its measured place."], "notes_on_the_results": {"notes": ["Relaxed Mg₃(BO₃)₂: space group Pnnm, 22 atoms in the primitive cell, 9.59 Å³ per atom, 3.00 g/cm³", "Neighbours: Mg1 has 6 O (2 at 2.09 and 4 at 2.12 Å) [MgO₆ octahedron, angles 68 to 112°]. Mg2 has 6 O (2 at 2.07, 2 at 2.15 and 2 at 2.19 Å) [MgO₆ octahedron, angles 82 to 105°]. B has 3 O (1 at 1.38 and 2 at 1.40 Å). O1 has 1 B at 1.38 Å and 3 Mg (1 at 2.09 and 2 at 2.19 Å). O2 has 1 B at 1.40 Å and 3 Mg (1 at 2.07, 1 at 2.12 and 1 at 2.15 Å). The shortest Mg–Mg distance is 3.16 Å.", "Formation energy: −2.641 eV per atom, from hcp Mg (space group P6_3/mmc), α-rhombohedral B (space group R-3m) and O₂ molecules.", "Magnetism: no moments survive from a start with parallel spins.", "Band gap (PBE): 5.15 eV, indirect, from a point near k = (0.43, 0, 0) to Γ. The least direct gap is 5.46 eV, at Γ. Here k is in the reciprocal axes of the conventional cell."]}, "run_times": {"this_calculation": ["The learned potential PET-MAD, first guess at the structure, which DFT may not use (22 atoms): 10 s on 4 vCPUs (Intel Xeon).", "PBE single point, 2 runs (22 atoms): 11 s (48 k-points, spin-polarised) and 11 s (180 k-points) on 4 vCPUs (AMD EPYC).", "PBE relaxation (22 atoms, 48 k-points, 7 steps): 12 s on 4 vCPUs (AMD EPYC).", "PBE single point with band energies (22 atoms, 48 k-points, bands at 86 k-points): 7 s on 16 vCPUs (Intel Xeon).", "PBE single point with band energies (22 atoms, 48 k-points, bands at 16 k-points): 6 s on 4 vCPUs (AMD EPYC).", "Together these used 5.2 vCPU-minutes."]}}